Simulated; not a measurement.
{"formula": "C4H8CuO6", "space_group": "P-1", "property": "band gap", "method": {"name": "HSE06, without phonons or spin–orbit coupling", "program": "dft", "known_error": "In our tests on nine magnetic oxides of copper, HSE06's gap was always wider than the measured one, by 1.4 eV on average."}, "notes": ["Whether the gap is direct is judged in the zone of the magnetic cell, which is twice as large as the crystal's primitive cell and folds its bands.", "Excitations within a partly filled d shell can absorb light far below this gap.", "The remaining notes are on the crystal's structure and ground state.", "r²SCAN binds monovalent Cu in oxides too weakly against divalent Cu and the metal, by about 0.1 eV for each Cu atom in our test against measurement. So it makes Cu₂O unstable against CuO and Cu, though the real one is stable.", "r²SCAN+rVV10 can choose the wrong magnetic order, or give one to a crystal that really has none."], "values": {"band_gap_eV": 4.17, "gap_type": "indirect, but nearly direct", "least_direct_gap_eV": 4.19, "sizes_of_the_largest_moments_within_atomic_spheres_μB": {"Cu": 0.75}}, "structure": {"cell": {"a": 6.358, "b": 7.565, "c": 7.882, "alpha": 75.02, "beta": 74.31, "gamma": 82.56}, "sites": [["Cu", "2i", 0.0752, 0.3515, 0.4565], ["H", "2i", 0.1704, 0.2919, 1.0246], ["H", "2i", 0.2472, 0.7747, 0.7324], ["H", "2i", 0.2162, -0.0068, 0.3637], ["H", "2i", 0.2686, 0.9803, 0.6402], ["H", "2i", 0.3268, 0.4834, 0.9541], ["H", "2i", 0.4085, 0.1177, 0.3409], ["H", "2i", 0.4355, 0.807, -0.0017], ["H", "2i", 0.4672, 0.1149, 0.8461], ["C", "2i", 0.2013, 0.4241, 0.7506], ["C", "2i", 0.2972, 0.3638, 0.9134], ["C", "2i", 0.3156, 0.6689, 0.2687], ["C", "2i", 0.498, 0.7629, 0.1204], ["O", "2i", 0.0975, 0.5804, 0.727], ["O", "2i", 0.176, 0.7665, 0.3605], ["O", "2i", 0.2252, 0.3134, 0.6512], ["O", "2i", 0.2495, 0.1033, 0.3923], ["O", "2i", 0.3137, 0.8831, 0.7341], ["O", "2i", 0.3099, 0.4988, 0.289]], "relaxed_in": "r²SCAN+rVV10", "starting_structure": "a measured one from the Crystallography Open Database"}, "ground_state": {"method": "r²SCAN+rVV10", "program": "dft", "energy_above_hull_meV_per_atom": 92, "band_gap_eV": 1.72, "magnetic_order": "antiferromagnetic"}, "run_times": {"this_property": ["HSE06 single point with band energies (76 atoms, 12 k-points, bands at 8 k-points, spin-polarised): 2.1 min on 32 vCPUs (AMD EPYC)."]}}